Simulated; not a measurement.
{"formula": "NbV2", "space_group": "P6_3/mmc", "property": "orbital make-up of the electronic states", "method": {"name": "r²SCAN, with Löwdin's projections of the states", "program": "our DFT code", "known_error": "In our tests on 61 crystals, our DFT code and VASP agreed within 0.05 eV on a centre and 1 point on a share nine times in ten, but another choice of orbitals often changes a share by 10 to 60% of itself, and typically moves a centre by 0.1 eV, or by 0.3 for an early metal's d and 0.7 for a metal's p."}, "notes": ["Our DFT code projects the states on free atoms' orbitals, made orthogonal by Löwdin's method, and our own script averages over energy, so counts and shares are approximate.", "A shell's centre is the mean energy of the middle 80% of its filled states, over all its element's atoms, and its marks are the means around their 10% and 90% points. Its count includes its share of the bonds, so a formally empty shell has one too.", "Energies are from the Fermi level, and states are counted down to −17 eV. A shell may have gaps between its marks, so its centre is a mean and needn't be a level. Weight in a distant band can pull a mark far out, and the centre too.", "Densities of states are of both spins, and are converged to about 5%, except beside narrow peaks and in dips. Those at the Fermi level are averaged over about 0.1 eV, so beside a steep edge they take in its tail.", "The rest of the states lies in shells that aren't named, such as most elements' outer s, or in no orbital, as between the atoms. Most metals' empty p shells aren't projected on, so their neighbours' counts and shares take in part of that weight."], "values": {"filled_shells": {"Nb 4d": {"electrons_per_atom": 4.3, "centre_eV": -1.54, "lower_mark_eV": -3.2, "upper_mark_eV": -0.4}, "V 3d": {"electrons_per_atom": 4.0, "centre_eV": -1.29, "lower_mark_eV": -2.9, "upper_mark_eV": -0.3}}, "states_at_the_fermi_level_per_eV_per_atom": 0.84, "mean_states_per_eV_per_atom_in_ranges_from_the_fermi_level": {"−1.5 to 0 eV": 1.89, "−0.3 to 0 eV": 1.32, "0 to 0.3 eV": 0.62, "0 to 1.5 eV": 0.88}, "shares_at_the_fermi_level_percent": {"V 3d": 63, "Nb 4d": 18, "the rest": 18}, "states_at_the_fermi_level_per_eV_per_atom_of_its_element": {"Nb 4d": 0.47, "V 3d": 0.8}}, "structure": {"cell": {"a": 5.092, "c": 8.056}, "sites": [["Nb", "4f", "1/3", "2/3", 0.0615], ["V", "2a", 0, 0, 0], ["V", "6h", 0.8308, 0.6616, 0.25]], "relaxed_in": "r²SCAN", "starting_structure": "a calculated one from the Open Quantum Materials Database"}, "ground_state": {"method": "r²SCAN", "program": "our DFT code", "energy_above_hull_meV_per_atom": 0, "magnetic_order": "none"}, "notes_on_the_results": {"notes": ["Within 1.5 eV of the Fermi level the density of states, per eV and atom and averaged over about 0.1 eV, is highest (2.40) at −1.10 eV. It stays above half of that from −1.63 to −0.08 eV, which reaches beyond those 1.5 eV. Within 1.5 eV of the Fermi level it is lowest (0.49) at +0.45 eV."]}, "run_times": {"this_property": ["Our DFT code, r²SCAN single point with density of states (12 atoms, 320 k-points, 1,800-point k-mesh for the density of states): 15 s on 16 vCPUs (AMD EPYC)."]}}